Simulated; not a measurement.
{"formula": "Pd8Ge2Te", "space_group": "C2/m", "property": "electric field gradients and quadrupole couplings", "method": {"name": "r²SCAN", "program": "our DFT code", "known_error": "In our tests on 74 crystals, 83 quadrupole couplings of various elements lay typically 10% from the measured ones, and within 25% four times in five, though small ones can be far off."}, "notes": ["The gradients are for atoms at rest. Vzz is the tensor's principal value of largest size. A coupling is the size of eQVzz/h, for the isotope's tabulated quadrupole moment Q (Stone, IAEA, INDC(NDS)-0833, 2021). A site's number counts its element's sites in the structure's order.", "Spin–orbit coupling is left out, which can move the gradients at and beside Te. In our tests it moved some heavy elements' by next to nothing, and Bi's in Bi₂Se₃ by over half."], "caution": "Some of these results are doubtful; see the notes after them.", "values": {"sites": {"Pd1": {"Vzz_1e21_V_per_m2": 2.76, "asymmetry": 0.99, "isotope": "105Pd", "quadrupole_coupling_size_MHz": 44.0, "highest_NQR_line_MHz": 11.6}, "Pd2": {"Vzz_1e21_V_per_m2": -1.32, "asymmetry": 0.68, "isotope": "105Pd", "quadrupole_coupling_size_MHz": 21.1, "highest_NQR_line_MHz": 5.89}, "Pd3": {"Vzz_1e21_V_per_m2": 1.71, "asymmetry": 0.86, "isotope": "105Pd", "quadrupole_coupling_size_MHz": 27.3, "highest_NQR_line_MHz": 7.38}, "Pd4": {"Vzz_1e21_V_per_m2": 6.48, "asymmetry": 0.41, "isotope": "105Pd", "quadrupole_coupling_size_MHz": 103, "highest_NQR_line_MHz": 30.1}, "Ge": {"Vzz_1e21_V_per_m2": -2.47, "asymmetry": 0.42, "Vzz_axis": "at 37° to its shortest bond (to Pd)", "isotope": "73Ge", "quadrupole_coupling_size_MHz": 11.7, "highest_NQR_line_MHz": 1.92}, "Te": {"Vzz_1e21_V_per_m2": 6.13, "asymmetry": 0.2}}}, "structure": {"cell": {"a": 14.922, "b": 3.999, "c": 6.258, "beta": 110.13}, "sites": [["Pd", "4i", 0.094, 0, 0.4663], ["Pd", "4i", 0.1742, 0, 0.9517], ["Pd", "4i", 0.3016, 0, 0.695], ["Pd", "4i", 0.4664, 0, 0.2513], ["Ge", "4i", 0.3118, 0, 0.3117], ["Te", "2a", 0, 0, 0]], "relaxed_in": "r²SCAN", "starting_structure": "a calculated one from the Alexandria database"}, "ground_state": {"method": "r²SCAN", "program": "our DFT code", "energy_above_hull_meV_per_atom": 9, "magnetic_order": "none"}, "notes_on_the_results": {"notes": ["By Löwdin's projections, Ge's p orbital along the axis of Vzz holds 0.97 electrons, and the two across it 0.92 each on average. These counts move charge from anions to cations, so they compare only between sites with like neighbours, and to about 0.03 electron. In our tests an imbalance of under 0.2 electron followed the gradient poorly.", "The gradient at Pd1, Pd2, Pd3 and Pd4 is what is left of large parts that cancel. In our repeats of gradients over 0.3 × 10²¹ V/m² that passed our other checks, our DFT code's and VASP's sizes differed by over a quarter at 3 of 36 sites of Pd and 12 of 55 of Pt.", "At Pd1, Pd2, Pd3, Pd4 and Te, a coarser mesh of k-points may change the gradient by up to a quarter, or by 0.04 × 10²¹ V/m² where it is small.", "Where the asymmetry is near 1, Vzz's sign and axis say little."]}, "run_times": {"this_property": ["Our DFT code, r²SCAN single point with electric field gradients, 2 runs (11 atoms): 14 s (512 k-points) and 33 s (1,250 k-points) on 16 vCPUs (AMD EPYC).", "Our DFT code, r²SCAN single point (11 atoms, 512 k-points): 23 s on 16 vCPUs (AMD EPYC).", "Together these used 19 vCPU-minutes."]}}